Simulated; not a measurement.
{"formula": "Ni5GeS2", "space_group": "I4/mmm", "property": "one free layer's structure and bands, and the energy to peel it off the crystal", "method": {"name": "r²SCAN+rVV10", "program": "dft", "known_error": "Layers with moments or a Hubbard U are all but untested against measurement, and in our tests of r²SCAN+rVV10 on others its exfoliation energies lay within the wide scatter of measurements for three crystals and 35% under the one measurement for a fourth, and of gapless layers only graphene has been compared, whose work function it put 0.3 eV too low."}, "notes": ["The layer's values leave out spin–orbit coupling.", "The free layer keeps the order of spins that it has within the crystal, and no other was tried.", "r²SCAN can give a metal moments that the real one lacks, so the layer's may be false, and so may the bands that it has with them.", "The shortest contact between the crystal's layers is S–S.", "The layer was relaxed with about 14 Å of vacuum between its images, keeping its symmetry, and wasn't tested for distortions or unstable vibrations. Its cell is converged to about 0.3% by its stress, with any steps made between relaxations in fixed cells.", "The space group and the ground state are the bulk crystal's, as are the sizes of the errors in the later notes, though their warnings about the method hold for the layer too."], "caution": "The crystal's structure or ground state is in some doubt; see the notes after the results.", "structure": {"free_layer": {"layer_group_in_its_standard_setting": "p4/mmm", "cell": {"a": 3.536, "b": 3.536, "gamma": 90.0}, "columns": ["element", "x", "y", "height_Å", "moment_within_its_sphere_μB"], "atoms": [["Ni", 0.0, 0.5, -1.768, -0.3], ["Ni", 0.5, 0.0, -1.768, -0.3], ["Ni", 0.0, 0.0, 0.0, 0.0], ["Ni", 0.0, 0.5, 1.768, 0.3], ["Ni", 0.5, 0.0, 1.768, 0.3], ["Ge", 0.5, 0.5, 0.0, 0.0], ["S", 0.0, 0.0, -3.059, -0.05], ["S", 0.0, 0.0, 3.059, 0.05]], "relaxed_in": "r²SCAN+rVV10"}, "bulk_crystal": {"cell": {"a": 3.536, "c": 17.127}, "sites": [["Ni", "2a", 0, 0, 0], ["Ni", "8g", 0, 0.5, 0.1032], ["Ge", "2b", 0, 0, 0.5], ["S", "4e", 0, 0, 0.1785]], "relaxed_in": "r²SCAN+rVV10", "starting_structure": "a guess, made by putting other elements into another crystal's structure, and relaxing or resizing it with learned potentials"}}, "values": {"exfoliation_energy_meV_per_Å2": 30.1, "exfoliation_energy_meV_per_atom": 47, "layer_band_gap_eV": 0.0, "layer_states_at_fermi_level_per_eV_per_atom": 0.39, "layer_work_function_eV": 5.3, "layer_magnetic_order": "antiferromagnetic", "layer_thickness_between_outermost_nuclei_Å": 6.12, "layer_strain_when_freed_percent": 0.0, "layer_spacing_in_the_crystal_Å": 8.56, "shortest_contact_between_layers_Å": 3.5}, "ground_state": {"method": "r²SCAN+rVV10", "program": "dft", "energy_above_hull_meV_per_atom": 3, "magnetic_order": "antiferromagnetic", "kind_of_order_is_decided_in_this_method": false}, "notes_on_the_results": {"notes": ["The remaining notes are on the crystal's structure and ground state.", "The magnetic order is undecided, since the lowest states are too close to rank with confidence. DFT often gives a metal weak moments that the real one lacks, so this one's may not be real."]}, "run_times": {"this_property": ["r²SCAN+rVV10 single point, 2 runs (8 atoms, 2,048 k-points, spin-polarised): 37 to 87 s each on 16 vCPUs (AMD EPYC).", "r²SCAN+rVV10 single point, 2 runs (8 atoms, 256 k-points, spin-polarised, cell with vacuum): 37 to 40 s each on 4 vCPUs (AMD EPYC).", "r²SCAN+rVV10 relaxation in a fixed cell, 2 runs (8 atoms, 256 k-points, spin-polarised, cell with vacuum): 13 s (3 steps) and 20 s (4 steps) on 16 vCPUs (AMD EPYC).", "r²SCAN+rVV10 single point with band energies (8 atoms, 256 k-points, bands at 102 k-points, spin-polarised, cell with vacuum): 27 s on 16 vCPUs (AMD EPYC).", "Together these used 54 vCPU-minutes."]}}